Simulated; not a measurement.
{"formula": "CeNb6Cl18", "space_group": "R-3", "property": "orbital make-up of the electronic states", "method": {"name": "r²SCAN+U (U = 1 eV on Ce), with Löwdin's projections of the states", "program": "dft", "known_error": "We haven't tested it with a U on an f shell, and without a U another choice of orbitals often changes a share by 10 to 60% of itself, and typically moves a centre by 0.1 eV, or by 0.3 for an early metal's d and 0.7 for a metal's p."}, "notes": ["The DFT code projects the states on free atoms' orbitals, made orthogonal by Löwdin's method, and our own script averages over energy, so counts and shares are approximate.", "A shell's centre is the mean energy of the middle 80% of its filled states, over all its element's atoms, and its marks are the means around their 10% and 90% points. Its count includes its share of the bonds, so a formally empty shell has one too.", "The U lowers the filled states of the shell that it acts on and raises the empty ones, so these figures depend on its size.", "The shares of the highest filled and the lowest empty state are means over any states that are degenerate with them. Those within 0.3 eV can differ, since a flatter band nearby can outweigh that state.", "The rest of the states lies in shells that aren't named, such as most elements' outer s, or in no orbital, as between the atoms. Most metals' empty p shells aren't projected on, so their neighbours' counts and shares take in part of that weight.", "The d shell of Ce is wide enough to take in part of the neighbours' states, so its weight in the filled states can be too high.", "These states are calculated without spin–orbit coupling, which would split Ce 4f.", "The remaining notes are on the crystal's structure and ground state.", "In our tests on UO₂, CeO₂ and CeF₃, the gap in r²SCAN+U was about 1 to 3 eV too narrow (against the measured gaps in Chen and Kaltsoyannis, J. Phys. Chem. C 126, 11426, 2022; Lukens et al., Chemical Science, 2023; and Itoh et al., Journal of Luminescence, 2009).", "r²SCAN+U can choose the wrong magnetic order, or give one to a crystal that really has none."], "caution": "The crystal's structure or ground state is in some doubt; see the notes after the results.", "values": {"filled_shells": {"Ce 5d": {"electrons_per_atom": 1.5, "centre_eV": null, "lower_mark_eV": null, "upper_mark_eV": -2.9}, "Ce 4f": {"electrons_per_atom": 1.2, "centre_eV": -0.78, "lower_mark_eV": -2.8, "upper_mark_eV": -0.6}, "Nb 4d": {"electrons_per_atom": 3.8, "centre_eV": -3.32, "lower_mark_eV": null, "upper_mark_eV": -1.1}, "Cl 3p": {"electrons_per_atom": 5.3, "centre_eV": -4.29, "lower_mark_eV": -5.9, "upper_mark_eV": -2.8}}, "shares_within_0.3_eV_of_the_valence_band_top_percent": {"Nb 4d": 60, "Cl 3p": 36, "the rest": 5}, "shares_within_0.3_eV_of_the_conduction_band_bottom_percent": {"Nb 4d": 61, "Cl 3p": 34, "the rest": 5}, "shares_of_the_highest_filled_state_percent": {"Nb 4d": 60, "Cl 3p": 36, "the rest": 4}, "shares_of_the_lowest_empty_state_percent": {"Nb 4d": 61, "Cl 3p": 33, "the rest": 5}}, "structure": {"cell": {"a": 9.502, "c": 25.94}, "sites": [["Ce", "3a", 0, 0, 0], ["Nb", "18f", 0.0397, 0.1961, 0.5466], ["Cl", "18f", 0.024, 0.2495, 0.9381], ["Cl", "18f", 0.0457, 0.2272, 0.3922], ["Cl", "18f", 0.0617, 0.2579, 0.167]], "relaxed_in": "r²SCAN+U (U = 1 eV on Ce)", "starting_structure": "a guess, made by putting other elements into another crystal's structure, and relaxing or resizing it with learned potentials"}, "ground_state": {"method": "r²SCAN+U", "program": "dft", "energy_above_hull_meV_per_atom": 0, "magnetic_order": "ferrimagnetic", "kind_of_order_is_decided_in_this_method": false}, "notes_on_the_results": {"notes": ["Part of Ce 5d lies far down, among the s bands, which pull its lower mark down to −15.8 eV, and can pull its centre too, which comes out at −5.58 eV, so neither is given as a value.", "Part of Nb 4d lies far down, among the s bands, which pull its lower mark down to −8.2 eV, so that isn't given as a value.", "Energies are from the valence-band top, and states are counted down to −12 eV, or −17 for Ce 5d, Nb 4d and Cl 3p. A shell may have gaps between its marks, so its centre is a mean and needn't be a level. Weight in a distant band can pull a mark far out, and the centre too.", "The remaining notes are on the crystal's structure and ground state.", "The magnetic order is undecided, since the lowest states are too close to rank with confidence.", "The electrons with a U may settle in several states, and this is the lowest that a search found in this cell."]}, "run_times": {"this_property": ["r²SCAN+U single point with density of states (25 atoms, 4×4×4 k-mesh, 7×7×7 k-mesh for the density of states, spin-polarised): 6.8 min on 16 vCPUs (Intel Xeon)."]}}